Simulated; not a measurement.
{"material": "amorphous Ti₅₅Hf₂₇Al₁₈ oxide", "nominal_atomic_percent": {"Al": 6.19, "Hf": 9.28, "O": 65.64, "Ti": 18.9}, "how_its_cells_were_made": "The learned potential PET-MAD-S 1.6 cooled 6 melts of about 98 atoms (starting temperature 3700 to 4300 K) at 82 to 95 K/ps, with its pressure corrected to DFT's, to 45% of their starting temperature, and then to 300 K in a few ps. VASP, in r²SCAN+rVV10 without spin, then relaxed each glass's atoms and volume at 0 K. Springs kept the hot anions from pairing. So fast a quench leaves more disorder than a real glass has, and the composition may really crystallise or unmix.", "cell": "Number 6 of 6. One cell's values scatter about the glass's.", "atoms_in_the_cell": {"Al": 6, "Hf": 9, "O": 63, "Ti": 18}, "structure": {"method": "A learned potential's quench, last relaxed in r²SCAN+rVV10 by our DFT code.", "cubic_cell_side_angstrom": 10.319, "positions_angstrom": {"Al": [[5.15, 1.97, 9.54], [10.05, 0.14, 3.37], [7.33, 3.98, 2.57], [3.98, 6.93, 5.18], [4.54, 9.31, 0.45], [9.42, 4.33, 0.28]], "Hf": [[7.86, 2.16, 5.2], [4.46, 6.92, 8.49], [2.68, 8.67, 3.0], [6.91, 6.68, 0.93], [9.96, 3.88, 3.69], [8.75, 8.56, 9.37], [0.78, 5.67, 8.39], [7.81, 1.33, 1.06], [4.89, 1.6, 2.54]], "O": [[0.62, 1.64, 8.73], [8.72, 1.63, 7.36], [5.66, 6.07, 5.18], [3.13, 8.34, 0.97], [0.1, 9.08, 6.4], [6.09, 5.15, 2.0], [7.95, 9.35, 7.6], [4.43, 7.79, 3.65], [7.73, 10.22, 9.89], [3.79, 0.48, 5.81], [9.45, 6.87, 8.35], [3.23, 5.38, 4.4], [4.51, 8.13, 6.61], [5.09, 1.07, 7.98], [3.14, 5.5, 1.61], [2.49, 6.64, 9.11], [9.55, 4.24, 8.54], [7.61, 5.38, 6.58], [5.83, 5.39, 8.18], [1.87, 0.93, 0.97], [1.57, 3.95, 7.56], [6.73, 8.66, 4.76], [8.34, 2.54, 3.17], [1.54, 10.15, 3.77], [7.68, 4.57, 4.23], [6.69, 0.27, 2.55], [1.07, 1.4, 6.36], [9.42, 2.54, 0.48], [4.78, 0.78, 0.49], [2.2, 7.75, 4.8], [5.87, 2.16, 4.3], [3.32, 2.18, 3.85], [7.79, 5.06, 10.11], [4.48, 3.55, 9.67], [7.07, 7.32, 9.16], [6.91, 2.07, 9.47], [4.25, 10.01, 2.81], [8.85, 0.38, 4.74], [6.51, 3.05, 6.59], [0.16, 9.61, 9.35], [4.68, 8.88, 9.05], [7.58, 7.08, 2.98], [9.52, 0.23, 1.66], [8.84, 7.57, 0.84], [3.76, 5.86, 6.79], [3.9, 3.27, 1.89], [8.71, 7.46, 5.7], [9.81, 8.62, 3.64], [6.7, 0.6, 6.17], [9.5, 3.31, 5.69], [2.44, 9.66, 7.88], [1.08, 6.15, 6.42], [0.58, 5.48, 0.12], [5.9, 8.44, 1.28], [1.14, 4.07, 2.36], [10.06, 6.06, 4.05], [6.4, 2.76, 1.58], [4.98, 6.28, 0.03], [0.35, 1.86, 3.62], [8.91, 4.78, 1.98], [4.08, 3.43, 6.28], [1.13, 7.42, 2.07], [1.58, 3.61, 4.8]], "Ti": [[0.42, 7.47, 5.36], [5.68, 4.72, 6.54], [5.03, 1.83, 5.92], [4.7, 4.57, 0.81], [2.71, 4.06, 3.13], [4.14, 9.75, 7.34], [7.26, 0.83, 8.09], [2.11, 6.63, 0.72], [9.56, 7.19, 2.6], [7.85, 5.76, 8.38], [0.39, 0.95, 0.24], [1.81, 1.49, 4.64], [8.16, 9.28, 5.74], [2.56, 4.56, 6.07], [0.81, 10.29, 7.64], [10.25, 2.8, 7.41], [7.47, 6.33, 4.83], [5.92, 8.95, 3.11]]}}, "density": {"method": "The volume that VASP's r²SCAN+rVV10 gave after the learned potential's quench.", "known_error": "It was 4% from the measured density (root mean square) in 45 oxide glasses and dense films.", "g_per_cm3": 5.5}, "thermal_conductivity": {"method": "Calculated by the harmonic theory of Allen and Feldman, in r²SCAN+rVV10 without spin, by our plane-wave PAW DFT code. That relaxed the cell's atoms again at its volume, to 0.003 eV/Å, and found its force constants by perturbation theory, at 500 eV and Γ. They were interpolated to 4×4×4 wavevectors, with the long-ranged forces of the Born charges. A mode's diffusivity sums its couplings to the others by the heat flux, and we gave that sum's delta function a Gaussian's standard deviation of 1.3 meV, which is four spacings of the lower half of the modes. The modes have Bose–Einstein statistics, and the structure is frozen at every temperature. Anharmonicity, the long free paths of sound waves, any electrons' heat and a film's interfaces are left out.", "known_error": "It usually reads low, and it failed its check on films. For about 55 bulk oxide glasses at room temperature, it gave a median 0.8 of the measured value, and 0.65 to 1.1 for eight in ten. About a quarter of those were measured as diffusivities, which we multiplied by our own heat capacities. For 19 oxide and nitride films the median was 0.8 too, but that range was 0.5 to 1.6, and it predicted the changes between one laboratory's films no better than assuming none. In–Zn and In–Ga–Zn oxides read 0.45 to 0.75, and no oxide of Hf or Zr could be checked. Other temperatures are nearly unchecked, and the cold values can be much lower still, as Si₃N₄'s was at 100 K.", "at_300_k_w_per_m_k": 1.03, "along_x_y_and_z_at_300_k_w_per_m_k": [1.01, 1.04, 1.05], "by_temperature_w_per_m_k": {"100 K": 0.425, "150 K": 0.644, "200 K": 0.814, "250 K": 0.939, "300 K": 1.03, "400 K": 1.15, "500 K": 1.21, "600 K": 1.25}}, "dielectric_response": {"method": "Perturbation theory in r²SCAN+rVV10 by our DFT code, on a shifted 2×2×2 mesh, with the ions' part from the harmonic modes at Γ. One soft mode can dominate that part in a cell.", "known_error": "These weren't themselves checked against measurements. In 356 oxide cells both constants were a median 2% above those of a method in VASP, whose static constant erred by about 25% against measured oxides. That one was 1.6 to 1.8 times too high for five of nine films with much La or Zr, and only 0.4 to 0.6 of the four highest measured constants, those of Nb₂O₅, SrTa₂O₆, LaLuO₃ and a bismuth borate.", "electronic_dielectric_constant": 4.7, "static_dielectric_constant": 21.0, "mean_born_charges_e": {"Al": 3.3, "Hf": 5.2, "O": -2.44, "Ti": 4.84}}, "run_times": ["r²SCAN+rVV10 relaxation, perturbation theory with a field and Allen–Feldman sums in our DFT code (96 atoms): 415 s on 16 vCPUs (AMD EPYC)."]}